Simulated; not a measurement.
{"formula": "LaMgAu4Sn2", "space_group": "R-3m", "property": "Mössbauer parameters", "of": {"nucleus": "119Sn"}, "method": {"name": "r²SCAN", "program": "dft", "known_error": "In our tests its isomer shifts missed 27 measured ones by 0.12 mm/s on average, and its splittings were typically a quarter off, and too large for tin(II)."}, "notes": ["The parameters are for atoms at rest. Velocities are for the γ ray of 23.87 keV. The splitting has the sign of eQVzz, for the excited level's tabulated quadrupole moment Q of −132 mb (Stone, IAEA, INDC(NDS)-0833, 2021).", "The isomer shift is against CaSnO₃ or SnO₂, from the density at the nucleus by a straight line that is fitted to the measured shifts of 27 sites. How well it ranks similar crystals hasn't been tested.", "Spin–orbit coupling is left out, which can move the gradients at and beside Au and Sn. In our tests it moved some heavy elements' by next to nothing, and Bi's in Bi₂Se₃ by over half."], "values": {"sites": {"Sn": {"isomer_shift_mm_per_s": 1.98, "quadrupole_splitting_mm_per_s": -0.2, "Vzz_1e21_V_per_m2": 2.38, "asymmetry": 0, "Vzz_axis": "along c (towards a neighbouring Au)"}}}, "structure": {"cell": {"a": 4.742, "c": 26.677}, "sites": [["La", "3a", 0, 0, 0], ["Mg", "3b", 0, 0, 0.5], ["Au", "6c", 0, 0, 0.142], ["Au", "6c", 0, 0, 0.3951], ["Sn", "6c", 0, 0, 0.2483]], "relaxed_in": "r²SCAN", "starting_structure": "a calculated one from the Alexandria database"}, "ground_state": {"method": "r²SCAN", "program": "dft", "energy_above_hull_meV_per_atom": 44, "magnetic_order": "none"}, "notes_on_the_results": {"notes": ["By Löwdin's projections, Sn's valence shell holds 1.58 s and 3.18 p electrons, of which the p orbital along the axis of Vzz holds 1.04 electrons, and the two across it 1.07 each on average. These counts move charge from anions to cations, so they compare only between sites with like neighbours, and to about 0.03 electron. In our tests an imbalance of under 0.2 electron followed the gradient poorly. In a few test crystals an s electron was worth about +3.6 mm/s of shift, and a p electron −0.4."]}, "run_times": {"this_property": ["r²SCAN single point with electric field gradients, 2 runs (8 atoms): 9 s (1,323 k-points) and 18 s (2,916 k-points) on 16 vCPUs (AMD EPYC).", "r²SCAN single point (8 atoms, 578 k-points): 34 s on 4 vCPUs (AMD EPYC).", "Together these used 9.5 vCPU-minutes."]}}